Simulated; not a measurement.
{"formula": "Ga2GeO5", "space_group": "Cmcm", "property": "point defect", "of": {"defect": "Fe on Ga's site"}, "method": {"name": "r²SCAN supercell at one k-point, searched from several starting structures in PBEsol, relaxed in VASP, given its energies by single points in our DFT code, corrected for its size, and set against HSE06's band edges", "program": "VASP 6.6.1 for the supercells' structures, with our DFT code for their energies, our DFT code for the band edges and the permittivity, and pydefect 0.10.1 for the correction", "known_error": "Twenty-nine levels of Ti to Cu, nearly all in tetrahedral semiconductors, were 0.2 eV from measured ones on average, but both in gaps of over 3.5 eV were 0.8 too high; formation energies were 0.5 eV off for Schottky and Frenkel pairs, nearly all in halides, and a like calculation of neutral oxygen vacancies was 0.8 eV off. All those tests but the oxygen vacancies' had VASP's energies for the supercells, and not our DFT code's. The cells weren't relaxed again in our DFT code, which would usually change the energies only slightly. A capture's relaxation and emission peak are more sensitive to that."}, "notes": ["Charges from +3 to −3 were calculated, in a supercell of 80 atoms whose images lie 9.6 Å apart. There, at one mean-value k-point, away from Γ, VASP relaxed 36 defect structures with PBEsol, and then, with r²SCAN, the best at each charge that the defect held. A relaxation stops, often at its first step in the second functional, once it is predicted to gain under 4 meV more in the first or 8 meV in the second, and that gain is counted. One that runs out of steps may have up to 50 meV left. The size correction (after Kumagai and Oba) uses a static permittivity of 10 to 36 by axis.", "The remaining notes are on the crystal's structure and ground state.", "The gap in r²SCAN is typically 20 to 30% too narrow, by our tests."], "caution": "Some of these results are doubtful; see the notes after them.", "structure": {"cell": {"a": 3.65, "b": 9.767, "c": 9.594}, "sites": [["Ga", "8f", 0, 0.133, 0.0678], ["Ge", "4c", 0, 0.8149, 0.25], ["O", "4c", 0, 0.2566, 0.25], ["O", "8f", 0, 0.0549, 0.6157], ["O", "8f", 0, 0.3112, 0.589]], "relaxed_in": "r²SCAN", "starting_structure": "a calculated one from the Alexandria database"}, "values": {"host_band_gap_eV": 4.55, "stable_charges": [2, 1, 0, -1], "further_charges_may_be_stable": true, "transition_levels": [{"charges": "+2/+1", "above_valence_band_eV": 1.25, "below_conduction_band_eV": 3.3}, {"charges": "+1/0", "above_valence_band_eV": 1.76, "below_conduction_band_eV": 2.79}, {"charges": "0/-1", "above_valence_band_eV": 4.08, "below_conduction_band_eV": 0.47}], "formation_energy_with_fermi_level_at_valence_band_top_eV": {"+3": -2.31, "+2": -2.85, "+1": -1.61, "0": 0.15, "-1": 4.23}, "formation_energy_with_fermi_level_in_mid_gap_eV": 0.15, "growth_for_these_energies": {"favours_the_defect": "most", "chemical_potentials_from_elements_at_0_K_eV": {"Fe": -0.65, "Ga": -1.65}, "in_equilibrium_with": ["the phases into which the crystal would decompose, in its place", "solid Ga₂O₃ from the Materials Project", "solid Fe₂O₃ from the Materials Project"]}, "unpaired_electrons": {"+2": 3, "+1": 4, "0": 5, "-1": 4}, "capture_of_a_carrier": {"charge_before": 1, "captures": "electron", "zero_phonon_line_eV": 2.79, "relaxation_energy_eV": 1.24, "mean_phonon_energy_meV": 74, "huang_rhys_factor": 16.6, "classical_barrier_to_nonradiative_capture_eV": 0.49, "emission_peak_if_radiative_eV": 1.55, "emission_width_at_300_K_eV": 0.76}}, "ground_state": {"method": "r²SCAN", "program": "our DFT code", "energy_above_hull_meV_per_atom": 56, "magnetic_order": "none"}, "notes_on_the_results": {"notes": ["Aligned by the mean electrostatic potential, HSE06's valence-band top lies 0.78 eV below r²SCAN's, and its conduction-band bottom 0.33 eV above r²SCAN's, whose gap is 3.44 eV with the supercell's settings. Unless it is said below, a deep level stays put while those edges move, so its depth changes by that edge's shift.", "The formation energies and levels are from single points in our DFT code with r²SCAN, at the same k-point, on the structures that VASP relaxed: the perfect cell's and the defect's at charges of +3, +2, +1, 0 and −1. The elements' energies are our DFT code's too, as the chemical potentials are. The structures, the spins, the orbitals that decide which states count and the relaxation that follows a capture are VASP's. So are r²SCAN's own gap and band edges above. Any other structure's energy is VASP's, plus the two codes' difference at the nearest of those charges.", "At a charge of −1, with four unpaired electrons and 92% of the atoms' spin on one Fe, it has 5 O at 1.96 to 2.26 Å, where Ga had 6 O at 1.89 to 2.30 Å (of which 1 O is now 2.52 Å away). At a charge of 0, with five unpaired electrons and 85% of the atoms' spin on one Fe, it has 6 O at 1.89 to 2.31 Å, where Ga had 6 O at 1.89 to 2.30 Å. At a charge of +1, with four unpaired electrons and 86% of the atoms' spin on one Fe, it has 6 O at 1.84 to 2.35 Å, where Ga had 6 O at 1.89 to 2.30 Å. At a charge of +2, with three unpaired electrons and 84% of the atoms' spin on one Fe, it has 6 O at 1.82 to 2.01 Å, where Ga had 6 O at 1.89 to 2.30 Å.", "These energies put the crystal 56 meV per atom above its competing phases of other formulas, so it is taken as level with them, which narrows the chemical potentials' range or fixes them.", "At a charge of +1 the defect can capture an electron from the conduction-band bottom, which frees 2.79 eV. The atoms then move, by 2.4 amu^½ Å in mass-weighted distance, and give 1.24 eV to phonons, so the emission peaks at 1.55 eV. Of that relaxation, 0.42 eV is the correction for the cell's size, mostly for the ions' polarisation beyond it. The motion and its forces are only those within the cell. By the forces that set off that motion, the phonons' mean energy is 74 meV, and so the Huang–Rhys factor is 17. That makes the band 0.71 eV wide at half its height in the cold, and 0.76 eV at 300 K. The two states' parabolas cross 0.49 eV up, which is the classical barrier to capture without light. Any error in HSE06's gap passes into these energies. Stiff modes rule the phonons' mean energy, so the Huang–Rhys factor is a lower bound. This isn't the light of a transition within Fe's own d or f shells, which wasn't calculated. In our tests in GaN, this method's emission peaks were 0.15 to 0.9 eV too low.", "Where Fe has a partly filled d or f shell, its levels are less sure, since r²SCAN misplaces such a shell. At a charge of +3 a state with four unpaired electrons lay lowest in PBEsol, but had some of its charge in a band. So the one that was kept, with no unpaired electrons, may be an excited state, and that charge more stable than it seems.", "O₂ is taken as no richer than at 1000 K and 1 bar, and all else is at 0 K. With the Fermi level less than 1.61 eV above the valence-band top, or less than 0.32 eV below the conduction-band bottom, its energy is below zero, so it would form until it had pushed the Fermi level back. No growth is in equilibrium with so unstable a crystal. Its own atoms' chemical potentials are on average 0.06 eV higher than those that are used, and one element's may be many times that, which would shift the formation energies, but not the levels.", "Only the nearest neighbours are listed, so longer bonds may be left out. HSE06 often makes so wide a gap too narrow, by a few tenths of an eV or, in the widest, by over 2 eV, so levels may lie further from one edge or both than is given, and one just inside the true gap may be missed. The edges' error also passes into the formation energies of charged states, and of those with a shallow or localised carrier."]}, "run_times": {"this_property": ["Our DFT code, r²SCAN single point (16 atoms, 81 k-points): 7 s on 4 vCPUs (AMD EPYC).", "Our DFT code, HSE06 single point with band energies (16 atoms, 30 k-points, bands at 3 k-points): 43 s on 16 vCPUs (AMD EPYC).", "Our DFT code, r²SCAN single point with band energies (16 atoms, 108 k-points, bands at 4 k-points): 9 s on 4 vCPUs (AMD EPYC).", "Our DFT code, r²SCAN DFPT Γ-point phonons, permittivity and Born charges with their ground state (16 atoms, 81 k-points, further k-points of its own for the field's response): 37 s on 16 vCPUs (AMD EPYC).", "pydefect, finite-size charge corrections, 43 runs: 2 to 4 s each on 4 vCPUs, summing to 2.1 min.", "Our DFT code, r²SCAN single point, 6 runs (80 atoms, 1 k-point): from 18 s to 1.9 min (spin-polarised, charged cell) on 4 vCPUs (Intel Xeon), summing to 4.7 min.", "Its runs, timed or not, include those on the perfect crystal, and any on an element, but not those behind its hull of competing phases."]}}